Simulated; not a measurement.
{"formula": "Fe2CrSe4", "space_group": "P-1", "property": "effective masses", "method": {"name": "r²SCAN without spin–orbit coupling or phonons, as the bare bands' conductivity masses, averaged over each edge's carriers at 300 K", "program": "The DFT code and BoltzTraP2 26.3.1", "known_error": "Our tests don't cover masses that fail their checks, or that are from a gap under 0.1 eV."}, "notes": ["Carrier masses, by BoltzTraP2 on the DFT code's bands in r²SCAN without spin–orbit coupling, whose gap is 0.06 eV. They are averaged over the carriers in all of a band edge's valleys at 300 K, with one relaxation time. The figures in these notes are only a guide, and aren't given as values.", "The remaining notes are on the crystal's structure and ground state.", "r²SCAN's large moments can open a gap in a chalcogenide or pnictide of Fe, Co or Ni that is really a metal, as FeSe is, though a real gap may also be over twice as wide.", "r²SCAN can choose the wrong magnetic order, or give one to a crystal that really has none."], "caution": "Some of these results are doubtful; see the notes after them.", "structure": {"cell": {"a": 3.724, "b": 6.323, "c": 6.627, "alpha": 65.07, "beta": 77.1, "gamma": 86.34}, "sites": [["Fe", "2i", 0.3548, 0.3287, 0.4554], ["Cr", "1a", 0, 0, 0], ["Se", "2i", 0.0893, 0.4414, 0.7766], ["Se", "2i", 0.396, 0.0356, 0.2576]], "relaxed_in": "r²SCAN", "starting_structure": "a calculated one from the Alexandria database"}, "values": {"electron_mass_mₑ": null, "hole_mass_mₑ": null}, "ground_state": {"method": "r²SCAN", "program": "dft", "energy_above_hull_meV_per_atom": 90, "magnetic_order": "antiferromagnetic"}, "notes_on_the_results": {"notes": ["Electrons: 0.73 mₑ at 17° from the normal to the ab plane, 0.97 at 13° from the normal to the bc plane and 2.78 at 12° from b, with a harmonic mean of 1.09. Their density-of-states mass, with all bands and valleys, is 1.03 mₑ. At the edge's own wavevector, the next band of its spin lies 0.35 eV higher. Among the states within 0.1 eV of the edge, that vertical distance falls to about 0.24 eV.", "Holes: 0.21 mₑ at 12° from c, 0.71 at 24° from [1−10] and 1.57 at 26° from [110], with a harmonic mean of 0.44. Their density-of-states mass, with all bands and valleys, is 0.82 mₑ. At the edge's own wavevector, the next band of its spin lies 0.64 eV lower. Among the states within 0.1 eV of the edge, that vertical distance falls to about 0.42 eV.", "The magnetic cell is twice as large as the crystal's primitive cell. That folds the bands, so the next band can be the same one, brought from another wavevector.", "With a gap under 0.1 eV the masses are unsure, since a slight error in the levels could close it, or change a light mass greatly.", "The remaining notes are on the crystal's structure and ground state.", "The crystal's relaxation began in space group C2/m with 7 atoms in the primitive cell, and didn't keep that symmetry.", "Another structure of this formula, one from the Materials Project in space group Cm, lies 19 meV per atom below the crystal."]}, "run_times": {"this_property": ["r²SCAN single point with band energies, 5 runs (14 atoms, 150 k-points, spin-polarised): from 33 s (bands at 106 k-points) to 59 s (bands at 320 k-points) on 16 vCPUs, summing to 4.0 min.", "BoltzTraP2, band interpolation and Boltzmann transport (14 atoms, 10 bands, 619 irreducible k-points): 11 s on 4 vCPUs (AMD EPYC).", "Together these used 66 vCPU-minutes."]}}